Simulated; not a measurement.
{"formula": "Ag3Ga2AlSe6", "space_group": "I-4", "property": "relaxed structure and formation energy", "method": {"name": "r²SCAN", "program": "dft", "known_error": "On compounds other than oxides and halides in our tests, it missed measured formation enthalpies by 0.06 eV per atom and volumes by 1.6% on average. Its competing phases and elements may have used any of our builds. Put on one zero, their energies agreed within 0.13 meV per atom in nine of ten, but about one magnetic run in fifty ended in another state."}, "notes": ["A learned potential took the relaxation's first steps, and DFT finished it. No distortion of lower symmetry was looked for, except any that an order of spins or orbitals brings, so the crystal may be unstable against one.", "The hull is built from a list of measured and predicted phases of these elements, in the same method. Most of those were relaxed by a learned potential and then loosely by DFT, which in a few left the potential's cell as it was.", "In our tests the cohesive energies of 22 transition metals missed by 0.4 eV per atom on average, and a compound carries its elements' errors in proportion.", "A label such as Ag1 counts that element's sites, in the structure's order.", "The formation energy is relative to fcc Ag, α-Ga, fcc Al and trigonal Se.", "Our list of phases has no other structure of this formula, so none was compared.", "r²SCAN puts Cu's and Ag's filled d levels too high, so such a compound's gap is typically 0.6 to 1.1 eV too narrow, and can close."], "values": {"formation_energy_eV_per_atom": -0.607, "energy_above_hull_meV_per_atom": 0, "cohesive_energy_eV_per_atom": 3.36, "band_gap_eV": 1.13, "gap_is_direct": true, "least_direct_gap_eV": 1.13, "density_g_per_cm3": 5.38, "volume_Å3_per_atom": 24.78, "magnetic_order": "none", "dimensions_of_bonding": 3, "is_polar": false, "nearest_neighbours_Å": {"Al–Se": 2.4, "Ga–Se": 2.42, "Ag–Se": 2.65}, "neighbours": {"Ag1, Ag2, Ag3 and Ag4": "4 Se at 2.65 to 2.66 Å [AgSe₄ tetrahedron, angles 105 to 119°]", "Ga1, Ga2 and Ga3": "4 Se at 2.42 Å [GaSe₄ tetrahedron]", "Al": "4 Se at 2.40 Å [AlSe₄ tetrahedron]", "Se1 and Se2": "1 Al at 2.40 Å, 1 Ga at 2.42 Å and 2 Ag at 2.66 Å", "Se3": "2 Ga at 2.42 Å and 2 Ag at 2.65 and 2.66 Å"}, "lowest_mixture_of_other_formulas": [{"formula": "Ag2GaAlSe4", "space_group": "I-4", "share_of_atoms": 0.667, "formation_energy_eV_per_atom": -0.64, "structure_is_from": "Alexandria"}, {"formula": "AgGaSe2", "space_group": "I-42d", "share_of_atoms": 0.333, "formation_energy_eV_per_atom": -0.542, "structure_is_from": "the Materials Project"}], "energy_above_that_mixture_meV_per_atom": 0}, "structure": {"cell": {"a": 6.013, "c": 32.902}, "sites": [["Ag", "2a", 0, 0, 0], ["Ag", "2c", 0, 0.5, 0.25], ["Ag", "4e", 0, 0, 0.3341], ["Ag", "4f", 0, 0.5, 0.5832], ["Ga", "2b", 0, 0, 0.5], ["Ga", "2d", 0, 0.5, 0.75], ["Ga", "4e", 0, 0, 0.1667], ["Al", "4f", 0, 0.5, 0.0832], ["Se", "8g", 0.2147, 0.2506, 0.1244], ["Se", "8g", 0.2151, 0.251, 0.4581], ["Se", "8g", 0.2182, 0.2505, 0.7918]], "relaxed_in": "r²SCAN", "before_relaxation": {"source": "a guess, made by putting other elements into another crystal's structure, and relaxing or resizing it with learned potentials", "space_group": "I-4", "cell": {"a": 5.998, "c": 33.103}, "sites": [["Ag", "2a", 0, 0, 0], ["Ag", "2c", 0, 0.5, 0.25], ["Ag", "4e", 0, 0, 0.3335], ["Ag", "4f", 0, 0.5, 0.5834], ["Ga", "2b", 0, 0, 0.5], ["Ga", "2d", 0, 0.5, 0.75], ["Ga", "4e", 0, 0, 0.1669], ["Al", "4f", 0, 0.5, 0.0835], ["Se", "8g", 0.216, 0.2506, 0.1248], ["Se", "8g", 0.2157, 0.251, 0.458], ["Se", "8g", 0.219, 0.2502, 0.7917]]}}, "notes_on_the_results": {"notes": ["Through their 4 Se, Ag1 and Ag4 each share corners with 4 Ag (Ag–Se–Ag 100°), 4 Ga and 4 Al. Through its 4 Se, Ag2 shares corners with 4 Ag (Ag–Se–Ag 101°) and 8 Ga. Through its 4 Se, Ag3 shares corners with 4 Ag (Ag–Se–Ag 100 to 101°), 6 Ga and 2 Al. Through its 4 Se, Ga1 shares corners with 8 Ag and 4 Al. Through its 4 Se, Ga2 shares corners with 8 Ag and 4 Ga (Ga–Se–Ga 114°). Through its 4 Se, Ga3 shares corners with 8 Ag, 2 Ga (Ga–Se–Ga 114°) and 2 Al. Through its 4 Se, Al shares corners with 8 Ag and 4 Ga.", "The relaxed crystal is itself among the listed phases, one built by analogy with a form of Ag₃InGa₂Se₆.", "No moments survive from a start with parallel spins.", "The band gap is direct, at Γ."]}, "run_times": {"relaxation_and_ground_state": ["The learned potential PET-MAD, first guess at the structure, which DFT may not use (24 atoms): 17 s on 4 vCPUs (AMD EPYC).", "r²SCAN single point (24 atoms, 25 k-points, spin-polarised): 64 s on 4 vCPUs (AMD EPYC).", "r²SCAN single point (24 atoms, 72 k-points): 21 s on 16 vCPUs (AMD EPYC).", "r²SCAN relaxation (24 atoms, 25 k-points, 4 steps): 18 s on 16 vCPUs (AMD EPYC).", "r²SCAN single point with band energies, 2 runs (24 atoms, 25 k-points): 22 s (bands at 13 k-points) and 29 s (bands at 32 k-points) on 16 vCPUs (AMD EPYC).", "Together these used 29 vCPU-minutes."]}}